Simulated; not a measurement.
{"formula": "LaPd8Al4", "space_group": "I4/mmm", "property": "Bader charges", "method": {"name": "r²SCAN, with Bader's analysis of the density", "program": "our DFT code", "known_error": "In our tests on over 100 crystals, our DFT code's and VASP's mean charges of an element differed by 0.01 e in the median, and by about 0.3 e at most, in perchlorates, where our DFT code's match a calculation with all the electrons."}, "notes": ["Sites are numbered by element in the order of the structure's list, and are given only where an element's atoms differ by 0.05 e or more.", "A Bader charge is not an oxidation state: in a salt it's usually smaller, and in an alloy it also counts how the atoms share the space.", "Our own script averages the atoms' charges, and gives any maximum of the density on a bond between two like atoms of a non-metal or metalloid to those atoms.", "Electrons between the atoms, as in an electride, count as an atom's unless the density has a maximum there."], "values": {"mean_charges_e": {"La": 1.62, "Pd": -1.04, "Al": 1.67}, "charges_of_unlike_sites_e": {"Pd1": -0.89, "Pd2": -1.18}, "mean_basin_volumes_Å3": {"La": 19.3, "Pd": 20.1, "Al": 7.2}}, "structure": {"cell": {"a": 8.805, "c": 5.385}, "sites": [["La", "2a", 0, 0, 0], ["Pd", "8i", 0.3383, 0, 0], ["Pd", "8j", 0.2736, 0.5, 0], ["Al", "8f", 0.25, 0.25, 0.25]], "relaxed_in": "r²SCAN", "starting_structure": "a calculated one from the Alexandria database"}, "ground_state": {"method": "r²SCAN", "program": "our DFT code", "energy_above_hull_meV_per_atom": 62, "magnetic_order": "none"}, "run_times": {"this_property": ["Our DFT code, r²SCAN single point with Bader charges (13 atoms, 500 k-points): 36 s on 4 vCPUs (Intel Xeon)."]}}